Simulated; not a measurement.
{"formula": "Ag2B2SeS3", "space_group": "C2", "property": "point defect", "of": {"defect": "F on Se's site"}, "method": {"name": "HSE06 supercell at one k-point, with the atoms held where r²SCAN left them after a search in PBEsol, and corrected for its size", "program": "VASP 6.6.1, with our DFT code for the band gap and the permittivities, and pydefect 0.10.1 for the correction"}, "notes": ["Charges from +1 to −1 were calculated, in a supercell of 48 atoms whose images lie 9.8 Å apart. There, at one mean-value k-point, away from Γ, VASP relaxed ten defect structures with PBEsol, and then, with r²SCAN, the best at each charge that the defect held. A relaxation stops, often at its first step in the second functional, once it is predicted to gain under 4 meV more in the first or 8 meV in the second, and that gain is counted. One that runs out of steps may have up to 50 meV left. The size correction (after Kumagai and Oba) uses a static permittivity of 9.3 to 10.5 by axis.", "Only the nearest neighbours are listed, so longer bonds may be left out.", "The remaining notes are on the crystal's structure and ground state.", "r²SCAN puts Cu's and Ag's filled d levels too high, so such a compound's gap is typically 0.6 to 1.1 eV too narrow, and can close."], "caution": "Some of these results are doubtful; see the notes after them.", "structure": {"cell": {"a": 10.075, "b": 5.472, "c": 5.699, "beta": 121.21}, "sites": [["Ag", "4c", 0.1391, 0, 0.8991], ["B", "4c", 0.1289, 0.463, 0.3893], ["Se", "2a", 0, 0.6348, 0], ["S", "2b", 0, 0.296, 0.5], ["S", "4c", 0.2593, 0.2235, 0.3529]], "relaxed_in": "r²SCAN", "starting_structure": "a guess, made by putting other elements into a known structure and scaling its cell"}, "values": {"host_band_gap_eV": 2.75, "stable_charges": [1, 0, -1], "transition_levels": [{"charges": "+1/0", "above_valence_band_eV": 1.62, "below_conduction_band_eV": 1.13}, {"charges": "0/-1", "above_valence_band_eV": 1.74, "below_conduction_band_eV": 1.01}]}, "ground_state": {"method": "r²SCAN", "program": "our DFT code", "energy_above_hull_meV_per_atom": 83, "magnetic_order": "none"}, "notes_on_the_results": {"notes": ["VASP then ran HSE06 on three of the defect's structures and on the perfect cell, with the atoms held. Those are the states that were stable in r²SCAN or might become so, and the hybrid hasn't tested any other charge. The valence-band top is the perfect cell's highest level, moved by r²SCAN's step from its k-point to the true top, and the gap of 2.7 eV is HSE06's by our DFT code.", "As the Fermi level rises through the gap, the defect's charge goes from +1 to 0, then −1. (+1/0) lies 1.62 eV above the valence-band top and 1.13 eV below the conduction-band bottom. (0/−1) lies 1.74 eV above the valence-band top and 1.01 eV below the conduction-band bottom.", "Counting from the valence-band top, the study from r²SCAN's energies, in the same gap, has (+1/0) at 1.46 eV; (0/−1) at 1.67 eV.", "At a charge of +1, it has 1 B at 1.39 Å and 1 Ag at 2.79 Å, where Se had 2 B at 2.12 Å and 2 Ag at 2.67 Å (of which 1 Ag is now 3.08 Å away and 1 B is now 3.45 Å away), and lies 0.8 Å off the site, and one B atom has moved 0.7 Å away from the defect's site. At a charge of 0, with one unpaired electron and 56% of the atoms' spin on one B and one Ag, it has 1 B at 1.40 Å and 2 Ag at 2.66 to 2.82 Å, where Se had 2 B at 2.12 Å and 2 Ag at 2.67 Å (of which 1 B is now 3.65 Å away), and lies 0.8 Å off the site, and one S atom has moved 0.9 Å towards the defect's site. At a charge of −1, it has 1 B at 1.39 Å and 2 Ag at 2.68 to 2.85 Å, where Se had 2 B at 2.12 Å and 2 Ag at 2.67 Å (of which 1 B is now 3.76 Å away), and lies 0.9 Å off the site, and one S atom has moved 1.2 Å towards the defect's site.", "The charge 0 is stable by only 0.06 eV, which is within this method's error, so it may not be stable at all. HSE06 often makes so wide a gap too narrow, by a few tenths of an eV or, in the widest, by over 2 eV, so levels may lie further from one edge or both than is given, and one just inside the true gap may be missed."], "on_the_method": {"known_error": "Twenty donors' levels were 0.13 eV from measured ones on average, but the eight deeper than 0.1 eV were 0.3 off and the worst 1.2."}}, "run_times": {"this_property": ["Our DFT code, r²SCAN single point (8 atoms, 72 k-points): 8 s on 4 vCPUs (Intel Xeon).", "Our DFT code, HSE06 single point with band energies (8 atoms, 75 k-points, bands at 6 k-points): 50 s on 16 vCPUs (Intel Xeon).", "Our DFT code, r²SCAN single point with band energies (8 atoms, 135 k-points, bands at 4 k-points): 12 s on 4 vCPUs (Intel Xeon).", "Our DFT code, r²SCAN DFPT Γ-point phonons, permittivity and Born charges with their ground state (8 atoms, 120 k-points, further k-points of its own for the field's response): 37 s on 16 vCPUs (AMD EPYC).", "pydefect, finite-size charge corrections, 11 runs: 2 to 3 s each on 4 vCPUs, summing to 25 s.", "Its runs, timed or not, include those on the perfect crystal, and the semilocal search for the defect's structures."]}}